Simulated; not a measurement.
{"formula": "CH6Cl3PZn", "space_group": "P1", "property": "electric field gradients and quadrupole couplings", "method": {"name": "r²SCAN+rVV10", "program": "dft", "known_error": "In our tests on 74 crystals, 83 quadrupole couplings of various elements lay typically 10% from the measured ones, and within 25% four times in five, though small ones can be far off."}, "notes": ["The gradients are for atoms at rest. Vzz is the tensor's principal value of largest size. A coupling is the size of eQVzz/h, for the isotope's tabulated quadrupole moment Q (Stone, IAEA, INDC(NDS)-0833, 2021). A site's number counts its element's sites in the structure's order.", "Our tests had no ²H. Where water or a CH₃, NH₃ or NH₄ group turns, a measured coupling is an average, and can be far smaller.", "The remaining notes are on the crystal's structure and ground state.", "The gap in r²SCAN+rVV10 is typically 20 to 30% too narrow, by our tests."], "caution": "Some of these results are doubtful; see the notes after them.", "values": {"sites": {"Zn1": {"Vzz_1e21_V_per_m2": 5.86, "asymmetry": 0.75, "isotope": "67Zn", "quadrupole_coupling_size_MHz": 17.3, "highest_NQR_line_MHz": 4.76}, "Zn2": {"Vzz_1e21_V_per_m2": 4.51, "asymmetry": 0.83, "isotope": "67Zn", "quadrupole_coupling_size_MHz": 13.3, "highest_NQR_line_MHz": 3.62}, "Zn3": {"Vzz_1e21_V_per_m2": 4.63, "asymmetry": 0.78, "isotope": "67Zn", "quadrupole_coupling_size_MHz": 13.7, "highest_NQR_line_MHz": 3.75}, "Zn4": {"Vzz_1e21_V_per_m2": -5.07, "asymmetry": 0.33, "isotope": "67Zn", "quadrupole_coupling_size_MHz": 15.0, "highest_NQR_line_MHz": 4.4}, "C1": {"Vzz_1e21_V_per_m2": 1.96, "asymmetry": 0.3}, "C2": {"Vzz_1e21_V_per_m2": 1.73, "asymmetry": 0.19}, "C3": {"Vzz_1e21_V_per_m2": 1.91, "asymmetry": 0.09}, "C4": {"Vzz_1e21_V_per_m2": 1.54, "asymmetry": 0.34}, "P1": {"Vzz_1e21_V_per_m2": 1.15, "asymmetry": 0.99}, "P2": {"Vzz_1e21_V_per_m2": -1.09, "asymmetry": 0.86}, "P3": {"Vzz_1e21_V_per_m2": -0.97, "asymmetry": 0.87}, "P4": {"Vzz_1e21_V_per_m2": -0.64, "asymmetry": 0.52}, "H1": {"Vzz_1e21_V_per_m2": 2.72, "asymmetry": 0.02, "isotope": "2H", "quadrupole_coupling_size_MHz": 0.188, "highest_NQR_line_MHz": 0.142}, "H2": {"Vzz_1e21_V_per_m2": 2.81, "asymmetry": 0.02, "isotope": "2H", "quadrupole_coupling_size_MHz": 0.194, "highest_NQR_line_MHz": 0.147}, "H3": {"Vzz_1e21_V_per_m2": 1.58, "asymmetry": 0.01, "isotope": "2H", "quadrupole_coupling_size_MHz": 0.109, "highest_NQR_line_MHz": 0.082}, "H4": {"Vzz_1e21_V_per_m2": 2.77, "asymmetry": 0.03, "isotope": "2H", "quadrupole_coupling_size_MHz": 0.191, "highest_NQR_line_MHz": 0.145}, "H5": {"Vzz_1e21_V_per_m2": 2.78, "asymmetry": 0.02, "isotope": "2H", "quadrupole_coupling_size_MHz": 0.192, "highest_NQR_line_MHz": 0.145}, "H6": {"Vzz_1e21_V_per_m2": 1.63, "asymmetry": 0.05, "isotope": "2H", "quadrupole_coupling_size_MHz": 0.113, "highest_NQR_line_MHz": 0.086}, "H7": {"Vzz_1e21_V_per_m2": 2.71, "asymmetry": 0.03, "isotope": "2H", "quadrupole_coupling_size_MHz": 0.187, "highest_NQR_line_MHz": 0.142}, "H8": {"Vzz_1e21_V_per_m2": 1.54, "asymmetry": 0.0, "isotope": "2H", "quadrupole_coupling_size_MHz": 0.107, "highest_NQR_line_MHz": 0.08}, "H9": {"Vzz_1e21_V_per_m2": 1.55, "asymmetry": 0.03, "isotope": "2H", "quadrupole_coupling_size_MHz": 0.107, "highest_NQR_line_MHz": 0.081}, "H10": {"Vzz_1e21_V_per_m2": 1.68, "asymmetry": 0.01, "isotope": "2H", "quadrupole_coupling_size_MHz": 0.116, "highest_NQR_line_MHz": 0.087}, "H11": {"Vzz_1e21_V_per_m2": 1.68, "asymmetry": 0.01, "isotope": "2H", "quadrupole_coupling_size_MHz": 0.116, "highest_NQR_line_MHz": 0.087}, "H12": {"Vzz_1e21_V_per_m2": 2.75, "asymmetry": 0.01, "isotope": "2H", "quadrupole_coupling_size_MHz": 0.19, "highest_NQR_line_MHz": 0.143}, "H13": {"Vzz_1e21_V_per_m2": 1.74, "asymmetry": 0.03, "isotope": "2H", "quadrupole_coupling_size_MHz": 0.12, "highest_NQR_line_MHz": 0.091}, "H14": {"Vzz_1e21_V_per_m2": 1.57, "asymmetry": 0.06, "isotope": "2H", "quadrupole_coupling_size_MHz": 0.109, "highest_NQR_line_MHz": 0.083}, "H15": {"Vzz_1e21_V_per_m2": 2.75, "asymmetry": 0.01, "isotope": "2H", "quadrupole_coupling_size_MHz": 0.19, "highest_NQR_line_MHz": 0.143}, "H16": {"Vzz_1e21_V_per_m2": 1.67, "asymmetry": 0.02, "isotope": "2H", "quadrupole_coupling_size_MHz": 0.115, "highest_NQR_line_MHz": 0.087}, "H17": {"Vzz_1e21_V_per_m2": 1.69, "asymmetry": 0.03, "isotope": "2H", "quadrupole_coupling_size_MHz": 0.117, "highest_NQR_line_MHz": 0.089}, "H18": {"Vzz_1e21_V_per_m2": 2.75, "asymmetry": 0.01, "isotope": "2H", "quadrupole_coupling_size_MHz": 0.19, "highest_NQR_line_MHz": 0.143}, "H19": {"Vzz_1e21_V_per_m2": 2.77, "asymmetry": 0.03, "isotope": "2H", "quadrupole_coupling_size_MHz": 0.191, "highest_NQR_line_MHz": 0.145}, "H20": {"Vzz_1e21_V_per_m2": 2.77, "asymmetry": 0.02, "isotope": "2H", "quadrupole_coupling_size_MHz": 0.191, "highest_NQR_line_MHz": 0.145}, "H21": {"Vzz_1e21_V_per_m2": 1.71, "asymmetry": 0.0, "isotope": "2H", "quadrupole_coupling_size_MHz": 0.118, "highest_NQR_line_MHz": 0.089}, "H22": {"Vzz_1e21_V_per_m2": 1.72, "asymmetry": 0.01, "isotope": "2H", "quadrupole_coupling_size_MHz": 0.119, "highest_NQR_line_MHz": 0.09}, "H23": {"Vzz_1e21_V_per_m2": 2.82, "asymmetry": 0.01, "isotope": "2H", "quadrupole_coupling_size_MHz": 0.195, "highest_NQR_line_MHz": 0.147}, "H24": {"Vzz_1e21_V_per_m2": 2.66, "asymmetry": 0.02, "isotope": "2H", "quadrupole_coupling_size_MHz": 0.184, "highest_NQR_line_MHz": 0.139}, "Cl1": {"Vzz_1e21_V_per_m2": 11.3, "asymmetry": 0.03, "Vzz_axis": "towards a neighbouring Zn", "isotope": "35Cl", "quadrupole_coupling_size_MHz": 22.3, "highest_NQR_line_MHz": 11.2}, "Cl2": {"Vzz_1e21_V_per_m2": 11.0, "asymmetry": 0.21, "Vzz_axis": "towards a neighbouring Zn", "isotope": "35Cl", "quadrupole_coupling_size_MHz": 21.8, "highest_NQR_line_MHz": 11.0}, "Cl3": {"Vzz_1e21_V_per_m2": -8.82, "asymmetry": 0.95, "Vzz_axis": "at 85° to its shortest bond (to Zn)", "isotope": "35Cl", "quadrupole_coupling_size_MHz": 17.4, "highest_NQR_line_MHz": 9.93}, "Cl4": {"Vzz_1e21_V_per_m2": 11.7, "asymmetry": 0.12, "Vzz_axis": "towards a neighbouring Zn", "isotope": "35Cl", "quadrupole_coupling_size_MHz": 23.1, "highest_NQR_line_MHz": 11.6}, "Cl5": {"Vzz_1e21_V_per_m2": -9.1, "asymmetry": 0.42, "Vzz_axis": "at 87° to its shortest bond (to Zn)", "isotope": "35Cl", "quadrupole_coupling_size_MHz": 18.0, "highest_NQR_line_MHz": 9.25}, "Cl6": {"Vzz_1e21_V_per_m2": 12.2, "asymmetry": 0.09, "Vzz_axis": "towards a neighbouring Zn", "isotope": "35Cl", "quadrupole_coupling_size_MHz": 24.1, "highest_NQR_line_MHz": 12.1}, "Cl7": {"Vzz_1e21_V_per_m2": 11.2, "asymmetry": 0.04, "Vzz_axis": "towards a neighbouring Zn", "isotope": "35Cl", "quadrupole_coupling_size_MHz": 22.2, "highest_NQR_line_MHz": 11.1}, "Cl8": {"Vzz_1e21_V_per_m2": 12.1, "asymmetry": 0.32, "Vzz_axis": "towards a neighbouring Zn", "isotope": "35Cl", "quadrupole_coupling_size_MHz": 23.8, "highest_NQR_line_MHz": 12.1}, "Cl9": {"Vzz_1e21_V_per_m2": 10.6, "asymmetry": 0.81, "Vzz_axis": "at 31° to its shortest bond (to Zn)", "isotope": "35Cl", "quadrupole_coupling_size_MHz": 20.9, "highest_NQR_line_MHz": 11.6}, "Cl10": {"Vzz_1e21_V_per_m2": 11.7, "asymmetry": 0.23, "Vzz_axis": "towards a neighbouring Zn", "isotope": "35Cl", "quadrupole_coupling_size_MHz": 23.1, "highest_NQR_line_MHz": 11.7}, "Cl11": {"Vzz_1e21_V_per_m2": -9.57, "asymmetry": 0.31, "Vzz_axis": "at 87° to its shortest bond (to Zn)", "isotope": "35Cl", "quadrupole_coupling_size_MHz": 18.9, "highest_NQR_line_MHz": 9.61}, "Cl12": {"Vzz_1e21_V_per_m2": 12.1, "asymmetry": 0.06, "Vzz_axis": "towards a neighbouring Zn", "isotope": "35Cl", "quadrupole_coupling_size_MHz": 23.9, "highest_NQR_line_MHz": 11.9}}}, "structure": {"cell": {"a": 6.749, "b": 7.333, "c": 14.324, "alpha": 91.42, "beta": 95.94, "gamma": 94.81}, "sites": [["Zn", "1a", 0, 0, 0], ["Zn", "1a", -0.1526, 0.4617, 0.5591], ["Zn", "1a", 0.3457, 0.5853, 0.5062], ["Zn", "1a", 0.4686, 0.7829, 0.0536], ["C", "1a", 0.144, 0.371, 0.2284], ["C", "1a", 0.3728, 1.2896, 0.7291], ["C", "1a", 0.9035, 0.4394, 0.824], ["C", "1a", 0.828, 0.9069, 0.3097], ["P", "1a", 0.3678, 0.2584, 0.2488], ["P", "1a", 0.3748, 1.0696, 0.7792], ["P", "1a", 0.8237, 0.4843, 0.9369], ["P", "1a", 0.8265, 0.9857, 0.4285], ["H", "1a", -0.0396, 0.8329, 0.3047], ["H", "1a", 0.0325, 0.2823, 0.1842], ["H", "1a", 0.0024, 0.0976, 0.4559], ["H", "1a", 0.1786, 0.4971, 0.1924], ["H", "1a", 0.0521, 0.5081, 0.8216], ["H", "1a", 0.3332, 0.0932, 0.2942], ["H", "1a", 0.2473, 0.2869, 0.6744], ["H", "1a", 0.1838, 0.0049, 0.8008], ["H", "1a", 0.5199, 0.3652, 0.3045], ["H", "1a", 0.4402, 0.9422, 0.7174], ["H", "1a", 0.4386, 0.214, 0.1634], ["H", "1a", 0.5115, 0.3202, 0.6976], ["H", "1a", 0.5075, 1.0748, 0.8609], ["H", "1a", 0.6532, 0.5812, 0.9266], ["H", "1a", 0.356, 0.3923, 0.7835], ["H", "1a", 0.766, 0.3219, 0.9798], ["H", "1a", 0.6625, 0.0858, 0.4387], ["H", "1a", 0.6947, 0.815, 0.2886], ["H", "1a", 0.8004, 0.4962, 0.7711], ["H", "1a", 0.9059, 0.2926, 0.8117], ["H", "1a", 0.8159, 0.8394, 0.4888], ["H", "1a", 0.9696, 0.5813, 0.9995], ["H", "1a", 0.8324, 1.0242, 0.2643], ["H", "1a", 1.0902, 0.4031, 0.2956], ["Cl", "1a", -0.1764, 0.4662, 0.4029], ["Cl", "1a", 0.2032, 0.2526, 0.9887], ["Cl", "1a", 0.1743, 0.8445, 0.1174], ["Cl", "1a", 0.3554, 0.7182, 0.9037], ["Cl", "1a", 0.6271, 0.6554, 0.6147], ["Cl", "1a", 0.3436, 0.7688, 0.3853], ["Cl", "1a", 0.3269, 0.2838, 0.4763], ["Cl", "1a", 0.6238, 0.5706, 0.1318], ["Cl", "1a", 0.7014, 0.043, 0.0713], ["Cl", "1a", 0.8714, 0.8919, 0.859], ["Cl", "1a", 1.1266, 0.6591, 0.6131], ["Cl", "1a", 0.841, 0.1907, 0.6253]], "relaxed_in": "r²SCAN+rVV10", "starting_structure": "a calculated one from the Alexandria database"}, "ground_state": {"method": "r²SCAN+rVV10", "program": "dft", "energy_above_hull_meV_per_atom": 0, "magnetic_order": "none"}, "notes_on_the_results": {"notes": ["By Löwdin's projections, Cl12's p orbital along the axis of Vzz holds 1.79 electrons, and the two across it 1.95 each on average; Cl6's p orbital along the axis of Vzz holds 1.79 electrons, and the two across it 1.96 each on average; Cl8's p orbital along the axis of Vzz holds 1.79 electrons, and the two across it 1.95 each on average. These counts move charge from anions to cations, so they compare only between sites with like neighbours, and to about 0.03 electron. In our tests an imbalance of under 0.2 electron followed the gradient poorly.", "Where the asymmetry is near 1, Vzz's sign and axis say little.", "The remaining notes are on the crystal's structure and ground state.", "The crystal's relaxation moved far from the starting structure."]}, "run_times": {"this_property": ["r²SCAN+rVV10 single point with electric field gradients (48 atoms, 60 k-points): 55 s on 16 vCPUs (Intel Xeon).", "r²SCAN+rVV10 single point (48 atoms, 60 k-points): 93 s on 16 vCPUs (Intel Xeon).", "Together these used 39 vCPU-minutes."]}}